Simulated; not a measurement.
{"formula": "Ni3Rh2Ga8", "space_group": "Cmmm", "property": "Bader charges", "method": {"name": "r²SCAN, with Bader's analysis of the density", "program": "our DFT code", "known_error": "In our tests on over 100 crystals, our DFT code's and VASP's mean charges of an element differed by 0.01 e in the median, and by about 0.3 e at most, in perchlorates, where our DFT code's match a calculation with all the electrons."}, "notes": ["Sites are numbered by element in the order of the structure's list, and are given only where an element's atoms differ by 0.05 e or more.", "A Bader charge is not an oxidation state: in a salt it's usually smaller, and in an alloy it also counts how the atoms share the space.", "Our own script averages the atoms' charges, and gives any maximum of the density on a bond between two like atoms of a non-metal or metalloid to those atoms.", "Electrons between the atoms, as in an electride, count as an atom's unless the density has a maximum there."], "values": {"mean_charges_e": {"Ni": -0.45, "Rh": -0.98, "Ga": 0.42}, "charges_of_unlike_sites_e": {"Ni1": -0.16, "Ni2": -0.6}, "mean_basin_volumes_Å3": {"Ni": 13.3, "Rh": 19.2, "Ga": 14.1}}, "structure": {"cell": {"a": 8.063, "b": 11.625, "c": 4.079}, "sites": [["Ni", "2a", 0, 0, 0], ["Ni", "4h", 0.242, 0, 0.5], ["Rh", "4i", 0, 0.2433, 0], ["Ga", "4j", 0, 0.1273, 0.5], ["Ga", "4j", 0, 0.3819, 0.5], ["Ga", "8p", 0.2372, 0.3791, 0]], "relaxed_in": "r²SCAN", "starting_structure": "a calculated one from the Alexandria database"}, "ground_state": {"method": "r²SCAN", "program": "our DFT code", "energy_above_hull_meV_per_atom": 79, "magnetic_order": "none"}, "run_times": {"this_property": ["Our DFT code, r²SCAN single point with Bader charges (13 atoms, 432 k-points): 16 s on 16 vCPUs (Intel Xeon)."]}}